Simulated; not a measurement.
{"formula": "V3Cr7", "space_group": "C2/m", "property": "electric field gradients and quadrupole couplings", "method": {"name": "r²SCAN", "program": "dft", "known_error": "In our tests on 74 crystals, none a known magnet or with a U, 83 quadrupole couplings lay typically 10% from the measured ones, but small ones can be far off, and in four salts with nearly degenerate d orbitals Fe's Mössbauer splittings were mostly 1.6 to 3 times too large."}, "notes": ["The gradients are for atoms at rest. Vzz is the tensor's principal value of largest size. A coupling is the size of eQVzz/h, for the isotope's tabulated quadrupole moment Q (Stone, IAEA, INDC(NDS)-0833, 2021). A site's number counts its element's sites in the structure's order.", "The gradients are those of the magnetic state, whose order, uneven filling of the orbitals or slight distortion can give a site a gradient or an asymmetry that the structure's symmetry forbids. Where it makes a site's atoms differ, the largest is given. An NQR line leaves out the hyperfine field of that order, which would split it.", "The remaining notes are on the crystal's structure and ground state.", "r²SCAN puts the magnetic metals Cr, Fe and Co too low in energy beside many of their compounds, so one that has been made can seem unstable, most of all where that element is among its competing phases.", "r²SCAN can give a metal moments that are too large, or that the real one lacks, and can choose the wrong order."], "caution": "Some of these results are doubtful; see the notes after them.", "structure": {"cell": {"a": 12.507, "b": 4.186, "c": 5.095, "beta": 105.45}, "sites": [["V", "2a", 0, 0, 0], ["V", "4i", 0.199, 0, 0.8066], ["Cr", "2c", 0, 0, 0.5], ["Cr", "4i", 0.1998, 0, 0.3015], ["Cr", "4i", 0.3993, 0, 0.5989], ["Cr", "4i", 0.4006, 0, 0.1009]], "relaxed_in": "r²SCAN", "starting_structure": "a calculated one from the Alexandria database"}, "values": {"sites": {"V1": {"Vzz_1e21_V_per_m2": -0.5, "asymmetry": 0.46, "Vzz_axis": "at 59° to its shortest bond (to Cr)", "isotope": "51V", "quadrupole_coupling_size_MHz": 0.625, "highest_NQR_line_MHz": 0.131}, "V2": {"Vzz_1e21_V_per_m2": 0.15, "asymmetry": 0.13, "Vzz_axis": "at 67° to its shortest bond (to Cr)", "isotope": "51V", "quadrupole_coupling_size_MHz": 0.192, "highest_NQR_line_MHz": 0.041}, "Cr1": {"Vzz_1e21_V_per_m2": 0.19, "asymmetry": 0.88, "isotope": "53Cr", "quadrupole_coupling_size_MHz": 0.677, "highest_NQR_line_MHz": 0.38}, "Cr2": {"Vzz_1e21_V_per_m2": -0.13, "asymmetry": 0.92, "isotope": "53Cr", "quadrupole_coupling_size_MHz": 0.49, "highest_NQR_line_MHz": 0.277}, "Cr3": {"Vzz_1e21_V_per_m2": 0.6, "asymmetry": 0.12, "isotope": "53Cr", "quadrupole_coupling_size_MHz": 2.17, "highest_NQR_line_MHz": 1.09}, "Cr4": {"Vzz_1e21_V_per_m2": 0.34, "asymmetry": 0.22, "isotope": "53Cr", "quadrupole_coupling_size_MHz": 1.25, "highest_NQR_line_MHz": 0.628}}}, "ground_state": {"method": "r²SCAN", "program": "dft", "energy_above_hull_meV_per_atom": 30, "magnetic_order": "ferrimagnetic"}, "notes_on_the_results": {"notes": ["At V2, a coarser mesh of k-points changes the gradient by 9%.", "By Löwdin's projections, V1's d orbitals hold 3.94 electrons, and dxy + dx²−y² − (dxz + dyz)/2 − dz² is +0.05, with z along the axis of Vzz; V2's d orbitals hold 3.94 electrons, and dxy + dx²−y² − (dxz + dyz)/2 − dz² is +0.02, with z along the axis of Vzz. These counts move charge from anions to cations, so they compare only between sites with like neighbours, and to about 0.03 electron. A positive imbalance makes Vzz more positive, but uneven p orbitals, which aren't counted, often outweigh it.", "At Cr1, Cr2, Cr3 and Cr4, a coarser mesh of k-points may change the gradient by up to a quarter, or by 0.04 × 10²¹ V/m² where it is small.", "Where the asymmetry is near 1, Vzz's sign and axis say little."]}, "run_times": {"this_property": ["r²SCAN single point with electric field gradients, 2 runs (10 atoms, spin-polarised): 1.9 min (1,625 k-points) and 3.5 min (3,360 k-points) on 16 vCPUs (AMD EPYC).", "r²SCAN single point (10 atoms, 720 k-points, spin-polarised): 92 s on 16 vCPUs (AMD EPYC).", "Together these used 1.9 vCPU-hours."]}}